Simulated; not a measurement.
{"formula": "Ni2PtCu2Zn2", "space_group": "C2/m", "property": "Bader charges", "method": {"name": "r²SCAN, with Bader's analysis of the density", "program": "our DFT code", "known_error": "In our tests on over 100 crystals, our DFT code's and VASP's mean charges of an element differed by 0.01 e in the median, and by about 0.3 e at most, in perchlorates, where our DFT code's match a calculation with all the electrons."}, "notes": ["A Bader charge is not an oxidation state: in a salt it's usually smaller, and in an alloy it also counts how the atoms share the space.", "Our own script averages the atoms' charges, and gives any maximum of the density on a bond between two like atoms of a non-metal or metalloid to those atoms.", "Electrons between the atoms, as in an electride, count as an atom's unless the density has a maximum there.", "The values leave out spin–orbit coupling."], "structure": {"cell": {"a": 8.087, "b": 3.697, "c": 5.787, "beta": 98.29}, "sites": [["Ni", "4i", 0.2827, 0, 0.8482], ["Pt", "2a", 0, 0, 0], ["Cu", "4i", 0.1448, 0, 0.4326], ["Zn", "4i", 0.4222, 0, 0.2796]], "relaxed_in": "r²SCAN", "starting_structure": "a calculated one from the Alexandria database"}, "values": {"mean_charges_e": {"Ni": 0.03, "Pt": -0.8, "Cu": 0.0, "Zn": 0.37}, "mean_basin_volumes_Å3": {"Ni": 11.2, "Pt": 17.6, "Cu": 11.7, "Zn": 11.1}}, "ground_state": {"method": "r²SCAN", "program": "our DFT code", "energy_above_hull_meV_per_atom": 88, "magnetic_order": "none"}, "run_times": {"this_property": ["Our DFT code, r²SCAN single point with Bader charges (7 atoms, 980 k-points): 43 s on 4 vCPUs (AMD EPYC)."]}}